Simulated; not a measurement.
{"formula": "CuZrI6", "space_group": "C2", "property": "magnetic ordering temperature, exchange couplings and magnons", "method": {"name": "r²SCAN+U+rVV10 (U = 3 eV on Cu) fit to collinear orders' energies, with a classical Monte Carlo", "program": "The DFT code and UppASD 6.0.2", "known_error": "Our tests had too few crystals with such spins to give its error."}, "notes": ["The couplings are from the energies of collinear orders, with the relaxed crystal held. 14 runs were made, in cells of up to 32 atoms. The k-meshes have 16 to 36 points.", "The magnons are from linear spin-wave theory without anisotropy.", "This fit gave KCuF₃ five times its measured temperature, so with spins on Cu its temperatures may be far too high.", "The Curie–Weiss temperature is much rougher than an ordering temperature, and can have the wrong sign where couplings compete.", "A coupling's neighbours are the number of such pairs that an atom of its first site has, on average.", "With the same couplings, quantum spins S would have mean-field and Curie–Weiss temperatures (S + 1)/S times as large as these classical ones.", "With a U the couplings and magnons may still be too strong. Classical spins order too low, which can hide that in the temperature.", "The values leave out spin–orbit coupling.", "The remaining notes are on the crystal's structure and ground state.", "The ground state's band edges weren't searched for again with spin–orbit coupling, so its gap with that may be too wide. The ground state's two gaps alone don't show whether spin–orbit coupling has inverted the bands.", "With spin–orbit coupling a gap in r²SCAN+U+rVV10 is usually too narrow, unless the bands are inverted, so it needn't be nearer the real one than the gap without.", "r²SCAN+U+rVV10 can choose the wrong magnetic order, or give one to a crystal that really has none."], "caution": "Some of these results are doubtful; see the notes after them.", "structure": {"cell": {"a": 7.153, "b": 12.649, "c": 6.882, "beta": 100.78}, "sites": [["Cu", "2a", 0, 0, 0], ["Zr", "2b", 0, 0.1046, 0.5], ["I", "4c", 0.1987, 0.9313, 0.7513], ["I", "4c", 0.2233, 0.2508, 0.7307], ["I", "4c", 0.2209, 0.5821, 0.7492]], "relaxed_in": "r²SCAN+U+rVV10 (U = 3 eV on Cu)", "starting_structure": "a calculated one, made by putting other elements into a structure from the Materials Project or the Crystallography Open Database and relaxing it with the learned potential PET-OMat"}, "values": {"neel_temperature_K": 13, "mean_field_temperature_K": 18, "curie_weiss_temperature_K": -7.1, "model_keeps_the_order": true, "magnon_bandwidth_meV": 12, "fastest_magnon_speed_km_per_s": 6.1, "slowest_magnon_speed_km_per_s": 3.3, "mean_spins_with_what_they_induce_μB": {"Cu": 1.0}, "chief_couplings": [{"pair": "Cu–Cu", "distance_Å": 6.88, "neighbours": 2, "spins": "parallel", "J_meV": 0.68}, {"pair": "Cu–Cu", "distance_Å": 7.27, "neighbours": 4, "spins": "opposed", "J_meV": -0.8}]}, "ground_state": {"method": "r²SCAN+U+rVV10", "program": "dft", "energy_above_hull_meV_per_atom": 51, "magnetic_order": "antiferromagnetic"}, "notes_on_the_results": {"notes": ["They are fitted to E = −Σ J e·e over pairs of unit vectors, so a positive J favours parallel spins. There are 4 couplings, out to 9.0 Å, which take in those of longer bonds. Of the couplings, 2 are too small to tell from none, and taken as none. The fit misses the energies by 0.22 meV per spin, where those energies span 4.7 meV per spin. So large a misfit could hide weak couplings that matter, so the results are rough.", "All of one atom's couplings add up to: Cu +4.58 meV. In such a sum each counts as positive where it favours this order. In the model, parallel spins lie 3.2 meV per spin above this order, with the structure held.", "In the model this order is stable against every small turn, so no spiral, canting or other order lies lower.", "The remaining notes are on the crystal's structure and ground state.", "Where a spin is spread over several atoms, as here, the gap in r²SCAN+U+rVV10 was mostly from a tenth to nearly all of HSE06's in our tests."]}, "run_times": {"this_property": ["r²SCAN+U+rVV10 single point, 14 runs (spin-polarised): from 19 s (16 atoms, 32 k-points) to 78 s (32 atoms, 18 k-points) on 16 vCPUs (Intel Xeon), summing to 10 min.", "UppASD, classical Heisenberg Monte Carlo temperature scan with the model's ground state and spin waves (2 spins and 6 couplings per cell, supercells of some thousands of spins): 16 s on 16 vCPUs (Intel Xeon).", "Together these used 2.8 vCPU-hours."]}}